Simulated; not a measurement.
{"formula": "CsCl", "space_group": "Pm-3m", "property": "a calculation that gave no result", "of": "relaxed structure and ground state", "method": {"name": "AM05", "program": "VASP 6.6.1", "in_general": "The crystal is relaxed with density functional theory in VASP, a plane-wave PAW code, using AM05, a GGA functional, with spin. DFT starts from a learned potential's guess (PET-MAD or PET-OMat) where that lies near the starting structure, and from the starting structure too where the guess goes far. A few collinear magnetic orders are tried wherever a moment survives, and the relaxation keeps the starting symmetry unless such an order lowers it. All this is at 0 K, for perfectly ordered crystals, without zero-point energy, spin–orbit coupling, a Hubbard U or long-range dispersion forces. VASP gives the energies, forces and stresses, and our own optimiser moves the atoms and the cell, with the stress corrected for the finite cutoff."}, "notes": ["Its times may leave out other runs that it had begun."], "structure": {"relaxed_in": null, "starting_structure": "a measured one from the Crystallography Open Database", "before_relaxation": {"space_group": "Pm-3m", "cell": {"a": 4.115}, "sites": [["Cs", "1a", 0, 0, 0], ["Cl", "1b", 0.5, 0.5, 0.5]]}}, "notes_on_the_results": {"notes": ["Elemental Cl couldn't be calculated in AM05, for the formation energy, and our set-up then gave none of the crystal's values."]}, "run_times": {"this_calculation": ["VASP, AM05 single point (2 atoms, 5×5×5 k-mesh, spin-polarised, light settings): 10 s on 16 vCPUs (AMD EPYC).", "The learned potential PET-OMat, finite-difference Hessian to precondition DFT's relaxation, 2 runs (2 atoms): 8 to 10 s each on 4 vCPUs (AMD EPYC).", "VASP, AM05 relaxation (2 atoms, 5×5×5 k-mesh, 3 steps): 20 s on 16 vCPUs (AMD EPYC).", "Together these used 9.2 vCPU-minutes."]}}